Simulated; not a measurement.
{"material": "amorphous SiO₂/largely crystalline HfO₂ with an oxide layer of 50% Ra and 50% Yb", "family": "dipole layers between amorphous silica and largely crystalline hafnia", "design": {"dopant": "Yb", "codopant": "Ra", "share": 50}, "added_cations_1e14_per_cm2": {"Ra": 3.63, "Yb": 3.63}, "method": "Learned potentials made this structure. NEP89 quenched the two films, and PET-MAD relaxed them, and then, with every mass set to 25 u, melted the middle of the stack at 5000 K, held it at 3200 K for 4.5 ps, cooled it to 1400 K in 9 ps and then to 100 K, and relaxed it. r²SCAN in VASP at 420 eV (PAW, Γ point, dipole correction) then relaxed it for up to 12 steps, towards 0.12 eV/Å. Atoms tagged 0 stayed where the potentials put them, and those tagged 2 moved as one body. A threshold shift is the vacuum step of a blank, which is the same stack with a layer of HfO₂, less this stack's. The learned potential is poor for open 4f shells, so it melted Lu in place of Yb, and only the DFT relaxation tells the two apart. There Yb is trivalent, with its 4f electrons held in the core, so their levels are left out of the gap. Our DFT code has no PAW file of Eu, Gd or Yb with 4f in the core, so VASP calculated these cells. The undoped ones are our DFT code's.", "check_against_measurements": "This method missed its check: for six elements, differences between mean shifts were 0.32 V off, where 0.25 was allowed and predicting no change gives 0.44. That supports a large change's direction, and not its size. The other quantities are unchecked. No measured shift was compared for Ra. No measured shift was compared for Yb.", "limits": "There is no silicon channel, gate metal or fixed charge, and the layer was put at the interface by hand. The potentials have no explicit long-range electrostatics. PET-MAD's energies favour large dipoles more than r²SCAN's do, so it probably exaggerates differences between layers. The slab's free faces can set its gap. The melt's height is fixed by an assumed volume for each oxide, which the added thickness mostly repeats.", "note": "This is one small glass. Its step scatters from glass to glass by 0.6 to 1.2 V, depending on the layer, so only the mean of many is a prediction. A state's shares are of its weight inside VASP's PAW spheres, and another division would give other shares.", "zero_of_the_shifts": "The blank only adds HfO₂ to HfO₂, which should shift nothing, yet its vacuum step lies 0.26 ± 0.05 V from that of the stack with no layer, for an unknown cause. So the zero of these shifts is unsure by about that much, and those from the blank were mostly more negative than the measured ones.", "threshold_shift_of_all_cells_V": {"mean": -0.791, "standard_error": 0.085, "cells": 128, "mean_from_the_stack_with_no_layer": -0.526}, "r2SCAN": {"vacuum_step_hafnia_less_silica_eV": 0.19, "slab_gap_eV": 3.844, "highest_filled_state_shares": {"O": 0.95, "Si": 0.0, "Hf": 0.05, "Yb": 0.0, "Ra": 0.0}, "lowest_empty_state_shares": {"O": 0.5, "Si": 0.27, "Hf": 0.09, "Yb": 0.1, "Ra": 0.05}, "threshold_shift_V": -1.217, "largest_force_left_eV_per_angstrom": 0.203, "dopants": {"Ra": {"effective_coordination_number": 6.81, "oxygen_bond_angstrom": 2.901, "share_of_its_oxygens_on_Si": 0.24, "share_of_its_oxygens_on_Hf": 0.79}, "Yb": {"effective_coordination_number": 4.68, "oxygen_bond_angstrom": 2.168, "share_of_its_oxygens_on_Si": 0.4, "share_of_its_oxygens_on_Hf": 0.65}}, "Si_O_Si_bridges": 44, "oxygens_on_one_Si": 8, "O_O_bonds": 0}, "structure_from_the_learned_potentials": {"cell_angstrom": [10.5, 10.5, 29.0], "elements": "O Si O Si O O O O O O Si O Si O O O O Si O Si O O O Si O O Si O O O O Si Si Si O O Si O Si O O O O O O O Si Si Si O Si O Si Si O Si O O O O Si O Si Si O O O O O O Si O O Hf O O O O O O O Hf O O Hf O O Hf Hf Hf Hf O O O O O Hf O O O O O Hf O Hf Hf Hf O Hf O Hf Hf O O O Hf O Hf Hf O O O O Hf O O O O O O Hf O O Hf O O Hf O O Hf Hf O O O Yb O O O Ra Yb O Ra O O Yb O O Ra O Ra O Yb", "tags": "100011000101101101011011100110011111000111001110001001111000010000000100112112122211122211122211212112212121122112112112212212222112221121122211111111111111111111", "positions_angstrom": [[1.02, 3.21, 10.041], [8.499, 0.38, 6.263], [6.005, 5.307, 7.855], [9.253, 5.872, 6.798], [9.159, 3.413, 11.257], [6.939, 3.655, 9.774], [2.183, 1.842, 8.044], [8.112, 10.235, 7.706], [0.698, 2.908, 6.123], [6.732, 8.951, 9.242], [9.8, 2.844, 6.97], [8.403, 7.484, 10.601], [0.976, 1.862, 9.131], [5.594, 0.103, 7.236], [0.898, 4.483, 12.26], [9.046, 10.022, 10.415], [1.512, 9.627, 7.712], [7.786, 8.973, 10.469], [10.091, 1.973, 8.307], [9.636, 7.007, 9.601], [4.351, 4.231, 9.542], [7.318, 10.379, 5.251], [6.281, 0.865, 9.682], [3.88, 5.196, 10.748], [4.806, 0.462, 12.081], [7.854, 5.862, 5.966], [1.434, 7.113, 5.949], [3.547, 8.437, 12.207], [3.047, 8.522, 9.628], [1.994, 0.681, 5.683], [9.397, 4.352, 7.336], [6.93, 5.452, 13.657], [0.134, 9.677, 10.555], [0.046, 4.196, 10.906], [6.076, 6.839, 13.64], [4.851, 6.561, 10.782], [5.011, 2.874, 6.048], [5.503, 6.865, 5.748], [4.252, 7.87, 5.756], [2.542, 6.211, 10.737], [0.242, 8.216, 9.774], [0.998, 0.5, 10.039], [9.069, 6.907, 8.061], [4.816, 9.271, 5.04], [6.938, 9.708, 11.693], [3.61, 4.217, 11.992], [7.524, 3.477, 11.281], [2.5, 8.381, 8.104], [2.096, 2.129, 6.439], [8.59, 2.023, 6.24], [3.522, 7.563, 10.851], [5.71, 4.23, 5.467], [5.738, 3.947, 8.731], [2.279, 3.714, 12.819], [7.046, 4.72, 12.174], [6.185, 0.72, 11.316], [10.187, 5.594, 10.157], [1.685, 7.072, 7.568], [0.053, 6.23, 5.83], [9.991, 10.393, 5.957], [1.025, 9.971, 6.182], [7.037, 2.007, 11.867], [6.66, 10.376, 8.418], [6.28, 5.552, 6.254], [3.852, 8.416, 7.222], [5.303, 1.534, 5.166], [3.381, 3.003, 6.014], [5.571, 2.79, 7.592], [1.128, 8.597, 5.354], [8.371, 5.662, 14.34], [5.718, 0.02, 5.613], [2.946, 6.941, 5.263], [7.445, 1.714, 15.775], [0.993, 7.168, 17.32], [6.356, 9.125, 22.14], [7.282, 9.696, 14.629], [4.536, 4.975, 20.292], [6.354, 3.878, 22.142], [1.078, 5.092, 20.322], [8.107, 3.552, 23.953], [8.106, 8.804, 23.954], [4.604, 4.993, 22.435], [2.061, 2.124, 16.37], [1.018, 10.182, 20.247], [6.293, 1.095, 19.843], [9.855, 9.126, 22.137], [1.113, 1.11, 23.9], [8.105, 10.241, 22.427], [8.374, 2.147, 17.694], [9.704, 6.144, 19.878], [2.174, 4.095, 16.218], [9.858, 1.152, 21.946], [4.607, 1.11, 23.9], [2.852, 3.88, 22.142], [2.496, 4.351, 14.278], [9.806, 5.977, 17.938], [4.607, 10.24, 22.428], [10.327, 8.768, 17.56], [1.103, 3.55, 23.96], [7.041, 3.941, 17.383], [4.772, 10.246, 20.284], [6.356, 6.403, 21.951], [2.855, 7.656, 23.532], [9.721, 0.84, 18.231], [2.855, 2.403, 23.527], [9.777, 9.676, 19.285], [9.856, 2.406, 23.528], [6.771, 0.819, 17.928], [2.894, 6.058, 19.782], [1.101, 8.803, 23.954], [1.105, 4.991, 22.435], [6.372, 4.288, 19.431], [7.693, 2.641, 19.561], [2.858, 1.156, 21.94], [6.407, 6.211, 18.668], [5.793, 3.108, 15.999], [4.601, 3.55, 23.956], [6.473, 7.972, 19.445], [3.04, 0.334, 15.994], [9.858, 3.875, 22.141], [8.098, 1.113, 23.898], [7.922, 10.239, 20.232], [1.112, 6.363, 23.904], [1.104, 10.242, 22.427], [2.944, 10.387, 17.883], [2.86, 6.406, 21.948], [2.854, 9.131, 22.145], [9.855, 6.402, 21.95], [8.107, 6.362, 23.906], [4.263, 7.59, 19.443], [6.287, 10.326, 16.205], [6.354, 1.153, 21.942], [4.607, 8.8, 23.954], [6.356, 7.654, 23.532], [2.388, 5.42, 17.901], [9.72, 3.078, 16.488], [9.856, 7.658, 23.53], [6.322, 8.78, 17.665], [4.142, 4.051, 16.578], [6.353, 2.405, 23.525], [8.107, 4.992, 22.433], [4.606, 6.36, 23.91], [0.699, 9.536, 12.048], [8.146, 5.052, 20.317], [9.145, 5.016, 16.191], [2.337, 7.799, 16.053], [1.486, 7.552, 19.318], [2.058, 2.145, 12.714], [4.825, 6.829, 16.442], [2.926, 9.268, 19.621], [5.089, 2.637, 19.373], [1.361, 7.261, 13.712], [2.002, 10.296, 14.372], [6.097, 4.35, 14.542], [5.678, 8.877, 13.417], [4.81, 1.327, 15.832], [8.608, 7.843, 19.698], [2.304, 2.261, 19.486], [4.669, 9.383, 15.262], [9.633, 0.847, 14.504], [0.672, 5.609, 15.818], [2.61, 0.156, 12.419]]}, "structure_after_r2SCAN": {"cell_angstrom": [10.5, 10.5, 29.0], "elements": "O Si O Si O O O O O O Si O Si O O O O Si O Si O O O Si O O Si O O O O Si Si Si O O Si O Si O O O O O O O Si Si Si O Si O Si Si O Si O O O O Si O Si Si O O O O O O Si O O Hf O O O O O O O Hf O O Hf O O Hf Hf Hf Hf O O O O O Hf O O O O O Hf O Hf Hf Hf O Hf O Hf Hf O O O Hf O Hf Hf O O O O Hf O O O O O O Hf O O Hf O O Hf O O Hf Hf O O O Yb O O O Ra Yb O Ra O O Yb O O Ra O Ra O Yb", "tags": "100011000101101101011011100110011111000111001110001001111000010000000100112112122211122211122211212112212121122112112112212212222112221121122211111111111111111111", "positions_angstrom": [[1.031, 3.212, 9.967], [8.499, 0.38, 6.263], [6.005, 5.307, 7.855], [9.253, 5.872, 6.798], [9.135, 3.354, 11.144], [6.914, 3.64, 9.776], [2.183, 1.842, 8.044], [8.112, 10.235, 7.706], [0.698, 2.908, 6.123], [6.736, 8.926, 9.204], [9.8, 2.844, 6.97], [8.388, 7.454, 10.61], [0.975, 1.83, 9.131], [5.594, 0.103, 7.236], [0.875, 4.392, 12.178], [9.009, 9.989, 10.398], [1.512, 9.627, 7.712], [7.755, 8.942, 10.468], [10.091, 1.973, 8.307], [9.618, 6.991, 9.604], [4.333, 4.238, 9.505], [7.318, 10.379, 5.251], [6.241, 0.817, 9.693], [3.855, 5.18, 10.73], [4.764, 0.384, 12.113], [7.854, 5.862, 5.966], [1.434, 7.113, 5.949], [3.511, 8.386, 12.234], [3.032, 8.497, 9.628], [1.994, 0.681, 5.683], [9.397, 4.352, 7.336], [7.138, 5.469, 13.64], [0.1, 9.647, 10.549], [0.015, 4.139, 10.832], [6.112, 6.72, 13.646], [4.815, 6.55, 10.78], [5.011, 2.874, 6.048], [5.503, 6.865, 5.748], [4.252, 7.87, 5.756], [2.503, 6.18, 10.707], [0.213, 8.203, 9.727], [0.949, 0.465, 10.01], [9.069, 6.907, 8.061], [4.816, 9.271, 5.04], [6.881, 9.629, 11.688], [3.606, 4.198, 11.968], [7.513, 3.401, 11.274], [2.5, 8.381, 8.104], [2.096, 2.129, 6.439], [8.59, 2.023, 6.24], [3.47, 7.539, 10.876], [5.71, 4.23, 5.467], [5.738, 3.947, 8.731], [2.262, 3.616, 12.733], [7.065, 4.624, 12.213], [6.13, 0.654, 11.34], [10.158, 5.567, 10.134], [1.685, 7.072, 7.568], [0.053, 6.23, 5.83], [9.991, 10.393, 5.957], [1.025, 9.971, 6.182], [6.982, 1.956, 11.844], [6.66, 10.376, 8.418], [6.28, 5.552, 6.254], [3.852, 8.416, 7.222], [5.303, 1.534, 5.166], [3.381, 3.003, 6.014], [5.571, 2.79, 7.592], [1.128, 8.597, 5.354], [8.658, 5.81, 14.089], [5.718, 0.02, 5.613], [2.946, 6.941, 5.263], [7.274, 1.502, 15.887], [0.635, 6.854, 17.261], [5.947, 8.802, 22.072], [7.159, 9.44, 14.74], [4.119, 4.658, 20.252], [5.945, 3.555, 22.073], [0.692, 4.821, 20.242], [7.698, 3.229, 23.884], [7.697, 8.48, 23.885], [4.195, 4.67, 22.366], [1.943, 2.019, 16.435], [0.618, 9.838, 20.202], [5.878, 0.814, 19.811], [9.446, 8.803, 22.068], [0.704, 0.787, 23.831], [7.696, 9.918, 22.358], [8.055, 1.939, 17.846], [9.315, 5.816, 19.799], [2.08, 3.948, 16.143], [9.449, 0.829, 21.877], [4.198, 0.787, 23.831], [2.443, 3.556, 22.074], [2.348, 4.25, 14.198], [9.407, 5.726, 17.834], [4.198, 9.917, 22.359], [9.94, 8.491, 17.507], [0.694, 3.227, 23.892], [6.721, 3.642, 17.502], [4.36, 9.976, 20.238], [5.946, 6.079, 21.882], [2.446, 7.333, 23.463], [9.345, 0.488, 18.224], [2.446, 2.08, 23.458], [9.372, 9.34, 19.298], [9.447, 2.083, 23.459], [6.534, 0.533, 17.981], [2.548, 5.808, 19.737], [0.692, 8.48, 23.886], [0.696, 4.668, 22.366], [5.966, 4.005, 19.446], [7.291, 2.347, 19.687], [2.449, 0.833, 21.871], [5.994, 5.929, 18.663], [5.755, 2.99, 15.918], [4.192, 3.227, 23.887], [6.102, 7.691, 19.409], [2.963, 0.268, 16.002], [9.449, 3.552, 22.072], [7.689, 0.79, 23.829], [7.521, 9.894, 20.204], [0.702, 6.04, 23.835], [0.695, 9.919, 22.358], [2.614, 10.11, 17.777], [2.451, 6.083, 21.879], [2.445, 8.808, 22.076], [9.446, 6.079, 21.882], [7.698, 6.039, 23.837], [3.894, 7.341, 19.451], [6.106, 10.16, 16.219], [5.944, 0.83, 21.873], [4.198, 8.477, 23.885], [5.947, 7.331, 23.463], [2.187, 5.183, 17.826], [9.463, 2.87, 16.761], [9.447, 7.335, 23.461], [6.001, 8.554, 17.666], [4.091, 4.005, 16.241], [5.944, 2.082, 23.456], [7.698, 4.669, 22.364], [4.196, 6.036, 23.841], [0.678, 9.424, 12.013], [7.767, 4.758, 20.261], [8.88, 4.704, 16.074], [1.845, 7.547, 15.932], [1.159, 7.271, 19.209], [2.132, 2.055, 12.555], [4.455, 6.731, 16.39], [2.539, 9.023, 19.547], [4.716, 2.347, 19.283], [0.778, 6.832, 13.587], [1.855, 10.333, 14.448], [6.698, 4.363, 14.803], [5.628, 8.753, 13.436], [4.707, 1.246, 15.891], [8.254, 7.523, 19.652], [1.935, 2.061, 19.467], [4.492, 9.317, 15.203], [9.829, 0.038, 15.564], [0.429, 5.226, 15.812], [2.524, 0.011, 12.51]]}, "run_times": ["melt and quench of 2 cells with the learned potential PET-MAD, 64 runs (162 atoms): 2,057 to 6,083 s each on 4 vCPUs (AMD EPYC, Intel Xeon).", "r²SCAN relaxation in VASP, 128 runs (162 atoms): 1,213 to 7,098 s each on 16 vCPUs (AMD EPYC, Intel Xeon).", "HSE06 single point in VASP, 4 runs (162 atoms): 1,849 to 2,240 s each on 16 vCPUs (AMD EPYC, Intel Xeon)."]}